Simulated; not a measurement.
{"formula": "Ag2Se", "space_group": "P2_12_12_1", "property": "surface energy and work function", "of": {"face": "(1 0 1)", "termination": "2 Ag, with Ag at 0.13 Å beneath it as cut"}, "method": {"name": "r²SCAN on a slab", "program": "dft", "known_error": "In our r²SCAN tests, work functions were 0.2 eV too low on average and up to 0.7 (37 faces of 16 crystals), and five elements' mean surface energies within 21% of measurement; compounds' are untested."}, "notes": ["The surface stress is rough: in our test on one face of a metal, it went from 0.8 to 1.9 N/m with the mesh and the thickness.", "The slab is bare and stoichiometric. A learned potential (PET-OMat) chose its cut and starting positions, from which r²SCAN relaxed it, with its middle held. A reconstruction may have been missed, and no other thickness was tried.", "The remaining notes are on the crystal's structure and ground state.", "r²SCAN puts Cu's and Ag's filled d levels too high, so such a compound's gap is typically 0.6 to 1.1 eV too narrow, and can close."], "caution": "Some of these results are doubtful; see the notes after them.", "structure": {"cell": {"a": 4.441, "b": 7.067, "c": 7.691}, "sites": [["Ag", "4a", 0.0204, 0.2313, 0.3757], ["Ag", "4a", 0.1861, 0.6181, 0.5564], ["Se", "4a", 0.1209, 0.9931, 0.6618]], "relaxed_in": "r²SCAN", "starting_structure": "a measured one from the Crystallography Open Database", "slab": {"atoms": 36, "thickness_A": 11.5, "surface_cell": {"a": 7.07, "b": 8.88, "gamma": 90.0}}}, "values": {"surface_energy_J_per_m2": 0.35, "work_function_eV": null, "tensile_surface_stress_averaged_over_directions_N_per_m": 0.3, "outer_atoms_move_out_from_slab_middle_A": {"Ag": {"least": -0.84, "greatest": -0.38}}}, "ground_state": {"method": "r²SCAN", "program": "dft", "energy_above_hull_meV_per_atom": 0, "magnetic_order": "none"}, "notes_on_the_results": {"notes": ["The crystal has next to no gap, but the slab has one of 0.48 eV, and its Fermi level is taken at the middle of that. So its levels are unreliable, and aren't given as values.", "Relaxing forms new Ag–Ag bonds of 2.78 Å in place of severed ones.", "It moves Ag atoms by up to 2.2 Å, so the values are of a face that has rearranged, and may no longer end as it was cut.", "The atoms of so soft a crystal can stay where the learned potential left them, with forces under the limit, so the outer atoms' moves are unsure.", "The cut breaks 12.7 Ag–Ag (2.93 to 3.03 Å) and 12.7 Ag–Se (2.65 to 3.12 Å) bonds per nm², besides 3.2 Ag–Se (3.31 Å) contacts, for the two new faces together."]}, "run_times": {"this_property": ["The learned potential PET-OMat, first guess at the structure, which DFT may not use (12 atoms): 7 s on 4 vCPUs (Intel Xeon).", "The learned potential PET-OMat, screening and relaxations of candidate slabs, 3 runs (at most 112 atoms): from 85 s (1 face) to 7.5 min (13 faces) on 16 vCPUs, summing to 11 min.", "r²SCAN relaxation in a fixed cell, 3 runs (cell with vacuum): from 60 s (24 atoms, 45 k-points, 6 steps) to 2.9 min (36 atoms, 30 k-points, 8 steps) on 16 vCPUs, summing to 5.0 min.", "r²SCAN single point, 3 runs: from 2.0 min (12 atoms, 936 k-points) to 4.6 min (12 atoms, 952 k-points) on 4 vCPUs (Intel Xeon), summing to 11 min.", "r²SCAN single point, 3 runs: from 32 s (12 atoms, 1,040 k-points) to 63 s (24 atoms, 104 k-points, cell with vacuum) on 16 vCPUs (AMD EPYC), summing to 2.5 min.", "r²SCAN single point with band energies (36 atoms, 56 k-points, bands at 16 k-points, cell with vacuum): 5.8 min on 4 vCPUs (Intel Xeon 6975P-C).", "Together these used 6.0 vCPU-hours.", "These runs were for 3 cuts of its faces together."]}}